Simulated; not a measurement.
{"formula": "MnGeP2", "space_group": "I-42d", "property": "relaxed structure and ground state", "method": {"name": "vdW-DF-cx", "program": "VASP 6.6.1", "in_general": "The crystal is relaxed with density functional theory in VASP, a plane-wave PAW code, using vdW-DF-cx, a nonlocal van der Waals functional, with spin. DFT starts from a learned potential's guess (PET-MAD or PET-OMat) where that lies near the starting structure, and from the starting structure too where the guess goes far. A few collinear magnetic orders are tried wherever a moment survives, and the relaxation keeps the starting symmetry unless such an order lowers it. All this is at 0 K, for perfectly ordered crystals, without zero-point energy, spin–orbit coupling or a Hubbard U. VASP gives the energies, forces and stresses, and our own optimiser moves the atoms and the cell, with the stress corrected for the finite cutoff.", "caveats": ["This functional's exchange is a GGA's, which makes a magnetic insulator's gap far too narrow, or closes it. In our test rev-vdW-DF2 gave NiCl₂ 1.0 eV, where HSE06 gave 4.2."]}, "notes": ["This functional's exchange is a GGA's, which makes a magnetic insulator's gap far too narrow, or closes it. In our test rev-vdW-DF2 gave NiCl₂ 1.0 eV, where HSE06 gave 4.2."], "values": {"volume_Å3_per_atom": 19.66, "density_g_per_cm3": 4.0, "formation_energy_eV_per_atom": -0.052, "band_gap_eV": 0.33, "least_direct_gap_eV": 0.48, "magnetic_order": "antiferromagnetic", "net_spin_moment_μB_per_formula_unit": 0.0, "largest_atomic_spin_moment_μB": 3.31}, "structure": {"cell": {"a": 5.49, "c": 10.436}, "sites": [["Mn", "4a", 0, 0, 0], ["Ge", "4b", 0, 0, 0.5], ["P", "8d", 0.2498, 0.25, 0.125]], "relaxed_in": "vdW-DF-cx", "starting_structure": "a calculated one from the Alexandria database", "before_relaxation": {"space_group": "I-42d", "cell": {"a": 5.5, "c": 10.689}, "sites": [["Mn", "4a", 0, 0, 0], ["Ge", "4b", 0, 0, 0.5], ["P", "8d", 0.2387, 0.25, 0.125]]}}, "notes_on_the_results": {"notes": ["Relaxed MnGeP₂: space group I-42d, 8 atoms in the primitive cell, 19.66 Å³ per atom, 4.00 g/cm³", "Neighbours: Mn has 4 P at 2.34 Å [MnP₄ tetrahedron]. Ge has 4 P at 2.34 Å [GeP₄ tetrahedron]. P has 2 Mn at 2.34 Å and 2 Ge at 2.34 Å. The shortest Mn–Mn distance is 3.79 Å, Mn–Ge 3.79 Å and Ge–Ge 3.79 Å.", "Formation energy: −0.052 eV per atom, from antiferromagnetic fcc Mn (space group Fm-3m, not its usual form), Ge (space group Fd-3m) and black P (space group Cmce; measured enthalpies usually start from red P or else from white P, which lies higher).", "Magnetism: antiferromagnetic, with no net moment. Spins are opposed in all of the Mn–Mn pairs at 3.79 Å and in none at 5.49 Å. The spins form alternating (001) layers, 2.6 Å apart. The moments within atomic spheres, whose radii are about 0.4 of each atom's shortest bond and so grow with it, are Mn ±3.31 μB.", "This is the lowest state found from 14 collinear starts. On one structure close to the final one, rougher runs with fewer k-points give the states these energies in meV per Mn, by the share of Mn–Mn pairs that are opposed: this order (all at 3.79 Å and none at 5.49 Å), −282; 3/4 at 3.79 Å and half at 5.49 Å, −216; half at 3.79 Å and none at 5.49 Å, −121; half at 3.79 Å and all at 5.49 Å, −116; parallel, 0. With each relaxed and with the full k-points, this state lies 231 meV per Mn below parallel spins. The list leaves out further states, from −64 up. In the list, the states at −216, −121, −116 and 0 are metals.", "Band gap (vdW-DF-cx): 0.33 eV, indirect, from the zone-boundary point k = (0.5, 0.5, 0.5) to the zone-boundary point k = (0, 0, 1). The least direct gap is 0.48 eV, at a point near k = (0.05, 0.01, 1). Here k is in the reciprocal axes of the conventional cell."]}, "run_times": {"this_calculation": ["The learned potential PET-OMat, first guess at the structure, which DFT may not use (8 atoms): 13 s on 4 vCPUs (AMD EPYC).", "VASP, vdW-DF-cx single point, 14 runs (8 atoms): from 43 s (32 k-points, spin-polarised, light settings) to 2.1 min (288 k-points, spin-polarised) on 16 vCPUs, summing to 19 min.", "VASP, vdW-DF-cx single point, 8 runs (16 atoms, spin-polarised, light settings): from 2.1 min (108 k-points) to 4.5 min (72 k-points) on 32 vCPUs, summing to 23 min.", "The learned potential PET-OMat, finite-difference Hessian to precondition DFT's relaxation, 3 runs (8 atoms): 10 to 12 s each on 4 vCPUs (AMD EPYC), summing to 33 s.", "VASP, vdW-DF-cx relaxation, 3 runs (8 atoms, 147 k-points, spin-polarised): from 7.5 min (6 steps) to 8.7 min (7 steps) on 16 vCPUs, summing to 24 min.", "VASP, vdW-DF-cx single point with band energies, 2 runs (8 atoms, 147 k-points, spin-polarised): 1.9 min (bands at 15 k-points) and 4.7 min (bands at 150 k-points) on 16 vCPUs (AMD EPYC).", "Together these used 25 vCPU-hours."]}}